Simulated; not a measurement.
{"formula": "PrAlO3", "space_group": "R-3c", "property": "the electronic and static permittivities, Born charges and optical vibrations at Γ", "method": {"name": "the dielectric response, starting from the crystal as relaxed in revPBE", "program": "our DFT code", "run_in": "revPBE", "as_run": ["Our DFT code calculated the response to a field and the vibrations at Γ by perturbation theory in revPBE, for the relaxed crystal."], "by_quantity": ["birefringence: revPBE, of the electrons alone, at long wavelengths; in size", "refractive index: revPBE, of the electrons alone, at long wavelengths"], "in_general": "Perturbation theory gives the electronic permittivity and, except in most magnets, the Born charges. Where it can't take the ground state's functional, another stands in. Harmonic vibrations give the ions' part. Against measurements, r²SCAN's electronic permittivity was typically 5% off (HSE06's 2%), at worst 31% high or 66% low, and the top frequency 3%. Across 120 crystals, r²SCAN's static permittivity was typically 4% off below 20, and 21% above. Our DFT code gives the electrons' response and force constants. A repeat uses VASP. Our own scripts take slopes where runs give only forces or Berry phases, impose symmetry and sum rules, find the modes, and apply Gonze and Lee's formulas.", "caveats": ["Our PAW files hold the 4f electrons of Pr in the core, as those of a trivalent ion, so its 4f moments and levels are left out unless a method treats that shell by name."]}, "notes": ["Our DFT code calculated the response to a field and the vibrations at Γ by perturbation theory in revPBE, for the relaxed crystal."], "values": {"electronic_permittivity": 4.6, "static_permittivity": 28.8, "refractive_index": 2.146, "birefringence": 0.028, "lowest_optical_vibration_at_Γ_in_cm⁻¹": 47, "highest_vibration_at_Γ_without_the_longitudinal_shift_in_cm⁻¹": 713, "highest_vibration_at_Γ_with_the_longitudinal_shift_in_cm⁻¹": 713}, "structure": {"cell": {"a": 5.436, "c": 13.167}, "sites": [["Pr", "6a", 0, 0, 0.25], ["Al", "6b", 0, 0, 0], ["O", "18e", 0.4507, 0, 0.25]], "relaxed_in": "revPBE", "starting_structure": "a calculated one from the Materials Project"}, "notes_on_the_results": {"notes": ["Electronic permittivity ε∞, with the ions held: 4.64 in the plane of a and b and 4.52 along c, with a mean of 4.60. Well below the gap and above the vibrations, the mean gives a refractive index of 2.146, and the birefringence is 0.028, with the lower index for a field along c.", "Born charges in e, as means over directions: Pr +4.27, Al +2.98, O −2.42.", "Static permittivity, with the ions free and the cell held: 23.4 in the plane of a and b and 39.5 along c, with a mean of 28.8. Of the 24.2 that the ions add to the mean, 10.1 comes from the vibration at 130 cm⁻¹ (kinetic energy 56% O, 33% Pr and 11% Al), 8.59 from that at 182 cm⁻¹ (55% O, 31% Pr and 14% Al) and 3.65 from that at 398 cm⁻¹ (64% Al and 36% O). The polar vibrations' mean frequency, weighted by what each adds and taken over inverse squares, is 164 cm⁻¹.", "Optical vibrations at Γ, without the longitudinal shift, run from 47 to 713 cm⁻¹, and number 27. The lowest one's kinetic energy is 83% O and 17% Pr, and the highest one's 100% O. With the field that a long polar wave brings, the polar vibrations reach 688 cm⁻¹ at most, so the highest frequency is still the 713 of one that isn't polar."]}, "run_times": {"this_calculation": ["Our DFT code, revPBE DFPT Γ-point phonons, permittivity and Born charges with their ground state (10 atoms, 108 k-points, 144-point k-mesh for the field's response in a reduced basis): 2.5 min on 4 vCPUs (AMD EPYC)."]}}